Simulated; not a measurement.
{"formula": "Ge5Si11", "space_group": "P1", "property": "point defect", "of": {"defect": "N on Ge's site", "site": ["Ge", "1a", 0.0026, 0.8747, 0.3741]}, "method": {"name": "HSE06 supercell at one k-point, with the atoms held where r²SCAN left them after a search in PBEsol, and corrected for its size", "program": "VASP 6.6.1, with our DFT code for the band gap and the permittivities, and pydefect 0.10.1 for the correction", "known_error": "Twenty donors' levels were 0.13 eV from measured ones on average, but the eight deeper than 0.1 eV were 0.3 off and the worst 1.2."}, "notes": ["Only the nearest neighbours are listed, so longer bonds may be left out."], "caution": "Some of these results are doubtful; see the notes after them.", "structure": {"cell": {"a": 6.746, "b": 10.303, "c": 10.304, "alpha": 81.78, "beta": 83.73, "gamma": 70.9}, "sites": [["Ge", "1a", 0, 0, 0], ["Ge", "1a", 0.0012, 0.2508, 0.2502], ["Ge", "1a", 0.0026, 0.8747, 0.3741], ["Ge", "1a", 0.3693, 0.6746, 0.7389], ["Ge", "1a", 0.3714, 0.4253, 0.4812], ["Ge", "1a", 0.3719, 0.0438, 0.6136], ["Ge", "1a", 0.4946, 0.4347, 0.6924], ["Ge", "1a", 0.5025, 0.1852, 0.4356], ["Ge", "1a", 0.8723, 0.7317, 0.5513], ["Ge", "1a", 0.8784, 0.3564, 0.674], ["Si", "1a", 0.0007, 0.6251, 0.1264], ["Si", "1a", 0.0001, 0.375, 0.8794], ["Si", "1a", 0.3711, 0.2931, 0.8656], ["Si", "1a", 0.3738, 0.547, 0.1103], ["Si", "1a", 0.3793, 0.17, 0.2312], ["Si", "1a", 0.3799, 0.7965, 0.3584], ["Si", "1a", 0.379, 0.9192, 0.9876], ["Si", "1a", 0.4967, 0.8105, 0.562], ["Si", "1a", 0.4994, 0.3132, 0.0637], ["Si", "1a", 0.4984, 0.0608, 0.8182], ["Si", "1a", 0.5018, 0.9369, 0.188], ["Si", "1a", 0.502, 0.5654, 0.3093], ["Si", "1a", 0.5016, 0.6868, 0.9424], ["Si", "1a", 0.8707, 0.2367, 0.0467], ["Si", "1a", 0.8692, 0.9836, 0.7971], ["Si", "1a", 0.8729, 0.8577, 0.1716], ["Si", "1a", 0.8732, 0.4874, 0.2966], ["Si", "1a", 0.874, 0.608, 0.9261], ["Si", "1a", 0.878, 0.1089, 0.4239], ["Si", "1a", 0.9922, 0.7503, 0.7564], ["Si", "1a", 0.9958, 0.4991, 0.4983], ["Si", "1a", 0.9956, 0.1209, 0.6269]], "relaxed_in": "r²SCAN", "starting_structure": "a calculated one from the Open Quantum Materials Database"}, "values": {"host_band_gap_eV": 1.08, "stable_charges": [1, 0, -1], "transition_levels": [{"charges": "+1/0", "above_valence_band_eV": 0.07, "below_conduction_band_eV": 1.01}, {"charges": "0/-1", "above_valence_band_eV": 0.69, "below_conduction_band_eV": 0.39}]}, "ground_state": {"method": "r²SCAN", "program": "our DFT code", "energy_above_hull_meV_per_atom": 7, "magnetic_order": "none"}, "notes_on_the_results": {"notes": ["Charges from +1 to −1 were calculated, in a supercell of 64 atoms whose images lie 10.3 Å apart. There, at one mean-value k-point, away from Γ, VASP relaxed eleven defect structures with PBEsol, and then, with r²SCAN, the best at each charge that the defect held. A relaxation stops, often at its first step in the second functional, once it is predicted to gain under 4 meV more in the first or 8 meV in the second, and that gain is counted. One that runs out of steps may have up to 50 meV left. The size correction (after Kumagai and Oba) uses a static permittivity of 12.6 to 12.7 by axis. Of three sites it is on the one that is lowest at a charge of +1, by 0.08 and 0.28 eV in PBEsol. Its other charges were started only there, and on another site its levels may differ. Of the ten sites that Ge has, only three were calculated.", "VASP then ran HSE06 on three of the defect's structures and on the perfect cell, with the atoms held. Those are the states that were stable in r²SCAN or might become so, and the hybrid hasn't tested any other charge. The valence-band top is the perfect cell's highest level, moved by r²SCAN's step from its k-point to the true top, and the gap of 1.1 eV is HSE06's by our DFT code.", "As the Fermi level rises through the gap, the defect's charge goes from +1 to 0, then −1. (+1/0) lies 0.07 eV above the valence-band top and 1.01 eV below the conduction-band bottom. (0/−1) lies 0.69 eV above the valence-band top and 0.39 eV below the conduction-band bottom.", "Counting from the valence-band top, the study from r²SCAN's energies, in the same gap, has (+1/0) at 0.02 eV; (0/−1) at 0.68 eV.", "At a charge of +1, it has 3 Si at 1.95 to 1.98 Å and 1 Ge at 2.33 Å, where Ge had 3 Si at 2.40 Å and 1 Ge at 2.45 Å. At a charge of 0, with one unpaired electron and 61% of the atoms' spin on one Ge, it has 3 Si at 1.85 Å, where Ge had 3 Si at 2.40 Å and 1 Ge at 2.45 Å (of which 1 Ge is now 3.17 Å away), and lies 0.6 Å off the site. At a charge of −1, it has 3 Si at 1.83 Å, where Ge had 3 Si at 2.40 Å and 1 Ge at 2.45 Å (of which 1 Ge is now 3.10 Å away), and lies 0.8 Å off the site.", "The level (+1/0) lies so near the valence-band top that the charge +1 may not be stable.", "The remaining notes are on the crystal's structure and ground state.", "At its size, the gap in r²SCAN is typically 20 to 40% too narrow, by our tests, and can be under half the real one."]}, "run_times": {"this_property": ["Our DFT code, r²SCAN single point (32 atoms, 18 k-points): 14 s on 16 vCPUs (AMD EPYC).", "Our DFT code, HSE06 single point with band energies (32 atoms, 16 k-points, bands at 7 k-points): 7.6 min on 32 vCPUs (AMD EPYC).", "Our DFT code, r²SCAN single point with band energies (32 atoms, 32 k-points, bands at 4 k-points): 20 s on 16 vCPUs (AMD EPYC).", "Our DFT code, r²SCAN DFPT Γ-point phonons, permittivity and Born charges with their ground state (32 atoms, 40 k-points, 105-point k-mesh for the density and further k-points of its own for the field's response): 24 min on 16 vCPUs (AMD EPYC).", "pydefect, finite-size charge corrections, 12 runs: 2 to 3 s each on 4 vCPUs (AMD EPYC), summing to 25 s.", "Its runs, timed or not, include those on the perfect crystal, and the semilocal search for the defect's structures."]}}